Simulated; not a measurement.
{"formula": "Ba2Pd3PtSn4", "space_group": "P-4m2", "property": "Bader charges", "method": {"name": "r²SCAN, with Bader's analysis of the density", "program": "our DFT code", "known_error": "In our tests on over 100 crystals, our DFT code's and VASP's mean charges of an element differed by 0.01 e in the median, and by about 0.3 e at most, in perchlorates, where our DFT code's match a calculation with all the electrons."}, "notes": ["Sites are numbered by element in the order of the structure's list, and are given only where an element's atoms differ by 0.05 e or more.", "A Bader charge is not an oxidation state: in a salt it's usually smaller, and in an alloy it also counts how the atoms share the space.", "Our own script averages the atoms' charges, and gives any maximum of the density on a bond between two like atoms of a non-metal or metalloid to those atoms.", "Electrons between the atoms, as in an electride, count as an atom's unless the density has a maximum there.", "The values leave out spin–orbit coupling."], "structure": {"cell": {"a": 4.741, "c": 10.899}, "sites": [["Ba", "2g", 0, 0.5, 0.2467], ["Pd", "1a", 0, 0, 0], ["Pd", "2g", 0, 0.5, 0.6286], ["Pt", "1b", 0.5, 0.5, 0], ["Sn", "1c", 0.5, 0.5, 0.5], ["Sn", "1d", 0, 0, 0.5], ["Sn", "2g", 0, 0.5, 0.8823]], "relaxed_in": "r²SCAN", "starting_structure": "a calculated one from the Alexandria database"}, "values": {"mean_charges_e": {"Ba": 1.3, "Pd": -0.82, "Pt": -1.1, "Sn": 0.24}, "charges_of_unlike_sites_e": {"Pd1": -0.65, "Pd2": -0.9, "Sn1": 0.15, "Sn2": 0.15, "Sn3": 0.33}, "mean_basin_volumes_Å3": {"Ba": 26.0, "Pd": 24.0, "Pt": 26.3, "Sn": 23.7}}, "ground_state": {"method": "r²SCAN", "program": "our DFT code", "energy_above_hull_meV_per_atom": 20, "magnetic_order": "none"}, "run_times": {"this_property": ["Our DFT code, r²SCAN single point with Bader charges (10 atoms, 384 k-points): 51 s on 4 vCPUs (AMD EPYC)."]}}